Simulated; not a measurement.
{"material": "amorphous SiO₂/largely crystalline HfO₂ with an oxide layer of 75% Tl and 25% Al", "family": "dipole layers between amorphous silica and largely crystalline hafnia", "design": {"dopant": "Al", "codopant": "Tl", "share": 75}, "added_cations_1e14_per_cm2": {"Al": 1.81, "Tl": 5.44}, "method": "Learned potentials made this structure. NEP89 quenched the two films, and PET-MAD relaxed them, and then, with every mass set to 25 u, melted the middle of the stack at 5000 K, held it at 3200 K for 4.5 ps, cooled it to 1400 K in 9 ps and then to 100 K, and relaxed it. r²SCAN at 500 eV (PAW, Γ point, dipole correction) then relaxed it for up to 12 steps, towards 0.12 eV/Å. Atoms tagged 0 stayed where the potentials put them, and those tagged 2 moved as one body. The undoped stacks' and crystalline oxides' values were calculated beforehand in the DFT code, with the same PAW files. A threshold shift is the vacuum step of a blank, which is the same stack with a layer of HfO₂, less this stack's.", "check_against_measurements": "This method missed its check: for six elements, differences between mean shifts were 0.32 V off, where 0.25 was allowed and predicting no change gives 0.44. That supports a large change's direction, and not its size. The other quantities are unchecked. Measured with Al alone, in other stacks: +40 mV for each 10¹⁴/cm² (Suarez-Segovia et al., IEEE Electron Device Letters), and +0.12 V for 0.56 nm of its oxide (Zheng et al., IEEE Transactions on Electron Devices, 2022). No measured shift was compared for Tl.", "limits": "There is no silicon channel, gate metal or fixed charge, and the layer was put at the interface by hand. The potentials have no explicit long-range electrostatics. PET-MAD's energies favour large dipoles more than r²SCAN's do, so it probably exaggerates differences between layers. The slab's free faces can set its gap. The melt's height is fixed by an assumed volume for each oxide, which the added thickness mostly repeats.", "note": "This is one small glass. Its step scatters from glass to glass by 0.6 to 1.2 V, depending on the layer, so only the mean of many is a prediction. A state's shares are as the DFT code divides it among the atoms, and another division would give other shares.", "zero_of_the_shifts": "The blank only adds HfO₂ to HfO₂, which should shift nothing, yet its vacuum step lies 0.26 ± 0.05 V from that of the stack with no layer, for an unknown cause. So the zero of these shifts is unsure by about that much, and those from the blank were mostly more negative than the measured ones.", "threshold_shift_of_all_cells_V": {"mean": -1.077, "standard_error": 0.091, "cells": 123, "mean_from_the_stack_with_no_layer": -0.815}, "r2SCAN": {"vacuum_step_hafnia_less_silica_eV": -1.437, "slab_gap_eV": 2.781, "highest_filled_state_shares": {"Si": 0.02, "O": 0.52, "Hf": 0.02, "Al": 0.0, "Tl": 0.44}, "lowest_empty_state_shares": {"Si": 0.0, "O": 0.44, "Hf": 0.56, "Al": 0.0, "Tl": 0.0}, "threshold_shift_V": -0.103, "largest_force_left_eV_per_angstrom": 0.116, "dopants": {"Al": {"effective_coordination_number": 3.94, "oxygen_bond_angstrom": 1.771, "share_of_its_oxygens_on_Si": 0.0, "share_of_its_oxygens_on_Hf": 1.0}, "Tl": {"effective_coordination_number": 4.22, "oxygen_bond_angstrom": 2.713, "share_of_its_oxygens_on_Si": 0.56, "share_of_its_oxygens_on_Hf": 0.6}}, "Si_O_Si_bridges": 45, "oxygens_on_one_Si": 6, "O_O_bonds": 0}, "structure_from_the_learned_potentials": {"cell_angstrom": [10.5, 10.5, 29.0], "elements": "Si O Si O O O O Si Si Si O Si Si O O O O O Si O O O Si Si O O Si O O Si Si O Si O O O O O Si O O Si O O O O O Si Si O O O O Si Si O O O O O O Si Si O O O O Si O Si O O O Hf Hf O Hf Hf O Hf Hf O O O O O O O O O Hf Hf Hf O O O O O O O Hf Hf Hf Hf O O O O Hf O O O Hf O O Hf O O O O O Hf O O O O O Hf O O O O Hf O Hf Hf Hf Hf O O O O O Hf O Al O Tl Tl O Tl O Tl Al Tl Tl O O", "tags": "11111001000011011001110101010110000100111000010100101100000111001011101122211121121121111122211112121112121211111212221211212212111211111211122111111111111111", "positions_angstrom": [[6.371, 6.876, 9.659], [7.644, 9.075, 12.241], [1.815, 4.385, 10.555], [3.345, 1.059, 12.054], [7.305, 0.332, 9.914], [4.228, 0.771, 5.983], [3.615, 0.023, 8.337], [10.0, 6.145, 10.074], [8.544, 1.323, 6.099], [1.654, 8.799, 6.603], [7.317, 7.693, 6.08], [6.32, 3.353, 6.135], [8.284, 3.624, 11.014], [7.19, 3.062, 9.998], [10.498, 6.438, 8.524], [9.591, 7.485, 10.808], [8.911, 4.948, 10.326], [3.289, 8.769, 6.434], [4.272, 9.977, 6.952], [6.587, 8.454, 9.962], [0.699, 0.852, 12.164], [8.76, 0.676, 12.745], [1.027, 1.058, 5.814], [5.827, 2.974, 9.171], [3.034, 5.487, 8.0], [4.854, 1.946, 9.984], [7.544, 6.204, 6.722], [6.267, 7.363, 15.157], [8.376, 9.32, 7.963], [4.847, 1.388, 11.519], [6.418, 3.237, 13.532], [3.107, 3.1, 7.109], [0.102, 6.146, 6.944], [7.594, 2.522, 5.55], [7.888, 10.376, 5.683], [9.516, 2.562, 11.061], [9.104, 5.886, 6.416], [1.35, 9.315, 8.145], [1.962, 1.536, 11.426], [9.714, 0.166, 10.057], [0.773, 5.537, 10.941], [2.081, 4.222, 7.644], [1.308, 1.248, 7.42], [0.946, 4.78, 6.637], [2.177, 1.953, 5.036], [1.862, 3.142, 11.575], [8.712, 1.345, 7.743], [6.792, 9.673, 10.958], [7.343, 9.203, 6.683], [6.665, 4.953, 6.142], [5.391, 2.569, 12.456], [1.139, 9.95, 5.556], [5.542, 10.431, 11.65], [4.047, 5.535, 9.238], [8.544, 0.18, 8.867], [5.803, 9.532, 7.075], [6.145, 2.661, 7.613], [0.892, 7.412, 6.294], [7.179, 6.339, 8.301], [7.726, 3.638, 12.561], [1.47, 3.772, 9.086], [9.722, 1.027, 11.48], [2.012, 0.276, 8.531], [4.918, 3.121, 5.298], [3.24, 5.167, 10.606], [10.025, 1.533, 5.454], [1.84, 0.974, 9.932], [8.432, 9.761, 13.538], [5.148, 4.404, 9.074], [3.613, 2.255, 5.809], [4.77, 6.949, 9.242], [9.862, 9.074, 14.011], [2.08, 9.69, 22.115], [9.086, 8.019, 23.246], [0.347, 5.582, 21.637], [2.351, 9.038, 15.271], [9.102, 2.734, 21.036], [0.452, 8.58, 15.677], [9.096, 4.593, 22.143], [3.75, 3.873, 18.283], [5.651, 7.205, 19.063], [7.337, 6.774, 23.373], [3.832, 5.984, 15.671], [7.241, 0.992, 20.654], [5.585, 1.627, 22.82], [2.528, 9.53, 19.099], [9.207, 0.372, 18.755], [9.037, 3.055, 18.96], [5.67, 2.692, 18.782], [7.35, 8.697, 19.164], [3.828, 0.291, 22.652], [7.329, 0.291, 22.664], [5.584, 8.027, 23.239], [3.76, 6.582, 19.729], [3.875, 3.834, 20.445], [4.257, 3.251, 16.514], [6.97, 3.855, 16.668], [3.839, 9.213, 23.956], [4.215, 0.612, 16.538], [9.087, 1.623, 22.836], [0.367, 4.084, 18.394], [1.957, 7.584, 19.427], [3.18, 9.505, 17.035], [3.847, 5.586, 21.636], [3.839, 1.352, 20.886], [2.086, 1.627, 22.818], [0.48, 6.05, 19.616], [2.076, 7.12, 21.439], [5.724, 5.605, 15.97], [1.003, 10.246, 17.04], [4.983, 8.477, 17.597], [7.384, 6.06, 19.702], [2.158, 2.674, 21.045], [5.597, 4.599, 22.132], [0.816, 6.626, 15.435], [0.326, 0.289, 22.663], [5.578, 7.119, 21.433], [3.837, 6.772, 23.376], [6.517, 6.06, 11.016], [0.332, 9.209, 23.964], [2.122, 7.622, 17.424], [7.463, 4.298, 18.497], [7.326, 9.212, 23.964], [2.158, 4.998, 17.653], [2.096, 4.597, 22.134], [0.337, 6.768, 23.382], [7.31, 3.654, 20.642], [7.352, 5.583, 21.635], [2.046, 2.72, 18.94], [6.808, 0.269, 17.485], [5.279, 5.305, 18.181], [5.586, 9.692, 22.104], [5.794, 1.898, 16.622], [0.468, 1.139, 20.766], [6.987, 8.669, 16.496], [8.965, 7.309, 18.76], [5.527, 2.613, 20.966], [2.083, 8.022, 23.244], [7.04, 6.802, 17.448], [9.122, 8.301, 16.926], [0.349, 3.675, 20.641], [9.09, 7.116, 21.438], [9.08, 9.686, 22.118], [0.57, 10.445, 18.997], [7.523, 9.782, 14.854], [2.276, 6.222, 16.357], [6.524, 2.138, 14.731], [8.14, 6.554, 12.732], [2.277, 2.114, 15.255], [5.931, 4.652, 14.163], [4.638, 6.734, 12.87], [9.21, 5.399, 17.935], [9.467, 4.856, 15.247], [7.549, 0.004, 19.103], [1.102, 8.351, 11.792], [9.247, 1.383, 16.195], [0.06, 8.558, 19.363], [0.271, 3.273, 16.656]]}, "structure_after_r2SCAN": {"cell_angstrom": [10.5, 10.5, 29.0], "elements": "Si O Si O O O O Si Si Si O Si Si O O O O O Si O O O Si Si O O Si O O Si Si O Si O O O O O Si O O Si O O O O O Si Si O O O O Si Si O O O O O O Si Si O O O O Si O Si O O O Hf Hf O Hf Hf O Hf Hf O O O O O O O O O Hf Hf Hf O O O O O O O Hf Hf Hf Hf O O O O Hf O O O Hf O O Hf O O O O O Hf O O O O O Hf O O O O Hf O Hf Hf Hf Hf O O O O O Hf O Al O Tl Tl O Tl O Tl Al Tl Tl O O", "tags": "11111001000011011001110101010110000100111000010100101100000111001011101122211121121121111122211112121112121211111212221211212212111211111211122111111111111111", "positions_angstrom": [[6.344, 6.927, 9.613], [7.68, 9.16, 12.084], [1.805, 4.442, 10.548], [3.359, 1.104, 12.051], [7.285, 0.393, 9.854], [4.228, 0.771, 5.983], [3.615, 0.023, 8.337], [9.987, 6.198, 10.058], [8.544, 1.323, 6.099], [1.654, 8.799, 6.603], [7.317, 7.693, 6.08], [6.32, 3.353, 6.135], [8.321, 3.689, 10.883], [7.198, 3.075, 9.943], [10.498, 6.438, 8.524], [9.602, 7.563, 10.745], [8.858, 5.039, 10.204], [3.289, 8.769, 6.434], [4.272, 9.977, 6.952], [6.536, 8.518, 9.866], [0.693, 0.96, 12.125], [8.718, 0.842, 12.559], [1.027, 1.058, 5.814], [5.815, 2.995, 9.154], [3.034, 5.487, 8.0], [4.837, 1.942, 9.919], [7.544, 6.204, 6.722], [6.281, 7.599, 14.826], [8.376, 9.32, 7.963], [4.843, 1.423, 11.463], [6.461, 3.371, 13.332], [3.107, 3.1, 7.109], [0.102, 6.146, 6.944], [7.594, 2.522, 5.55], [7.888, 10.376, 5.683], [9.593, 2.67, 10.886], [9.104, 5.886, 6.416], [1.35, 9.315, 8.145], [1.989, 1.594, 11.404], [9.735, 0.197, 10.014], [0.709, 5.534, 10.959], [2.081, 4.222, 7.644], [1.308, 1.248, 7.42], [0.946, 4.78, 6.637], [2.177, 1.953, 5.036], [1.918, 3.199, 11.567], [8.712, 1.345, 7.743], [6.759, 9.728, 10.861], [7.343, 9.203, 6.683], [6.665, 4.953, 6.142], [5.42, 2.65, 12.311], [1.139, 9.95, 5.556], [5.516, 10.453, 11.592], [4.04, 5.569, 9.234], [8.544, 0.18, 8.867], [5.803, 9.532, 7.075], [6.145, 2.661, 7.613], [0.892, 7.412, 6.294], [7.179, 6.339, 8.301], [7.805, 3.722, 12.43], [1.478, 3.792, 9.092], [9.758, 1.149, 11.363], [2.012, 0.276, 8.531], [4.918, 3.121, 5.298], [3.201, 5.274, 10.596], [10.025, 1.533, 5.454], [1.86, 1.002, 9.923], [8.48, 9.906, 13.312], [5.13, 4.423, 9.106], [3.613, 2.255, 5.809], [4.755, 6.985, 9.174], [9.923, 9.24, 13.713], [2.159, 9.963, 21.717], [9.165, 8.292, 22.848], [0.426, 5.855, 21.239], [2.444, 9.221, 14.868], [9.178, 2.996, 20.638], [0.544, 8.751, 15.344], [9.174, 4.866, 21.745], [3.813, 4.125, 17.924], [5.728, 7.427, 18.691], [7.416, 7.047, 22.975], [3.893, 6.226, 15.311], [7.352, 1.239, 20.257], [5.663, 1.899, 22.422], [2.63, 9.773, 18.704], [9.309, 0.592, 18.342], [9.12, 3.288, 18.572], [5.689, 2.892, 18.427], [7.452, 8.924, 18.755], [3.906, 0.564, 22.254], [7.407, 0.563, 22.266], [5.662, 8.3, 22.841], [3.83, 6.816, 19.333], [3.945, 4.095, 20.076], [4.321, 3.492, 16.171], [7.044, 4.089, 16.322], [3.918, 9.486, 23.558], [4.266, 0.836, 16.156], [9.166, 1.896, 22.438], [0.445, 4.309, 18.012], [2.037, 7.862, 19.042], [3.249, 9.728, 16.619], [3.926, 5.858, 21.238], [3.913, 1.613, 20.496], [2.165, 1.9, 22.42], [0.525, 6.349, 19.229], [2.154, 7.393, 21.041], [5.784, 5.811, 15.634], [1.113, 10.466, 16.644], [5.054, 8.688, 17.244], [7.495, 6.334, 19.322], [2.236, 2.944, 20.664], [5.676, 4.872, 21.734], [0.901, 6.807, 15.027], [0.405, 0.562, 22.265], [5.656, 7.392, 21.035], [3.915, 7.045, 22.978], [6.47, 6.153, 10.988], [0.411, 9.482, 23.566], [2.12, 7.858, 17.028], [7.593, 4.591, 18.096], [7.405, 9.484, 23.566], [2.224, 5.248, 17.297], [2.175, 4.87, 21.736], [0.416, 7.041, 22.984], [7.386, 3.924, 20.238], [7.431, 5.856, 21.237], [2.132, 2.956, 18.574], [6.859, 0.481, 17.166], [5.361, 5.527, 17.83], [5.664, 9.964, 21.706], [5.832, 2.1, 16.36], [0.534, 1.412, 20.373], [7.048, 8.863, 16.205], [9.11, 7.545, 18.422], [5.6, 2.88, 20.564], [2.162, 8.295, 22.846], [7.122, 6.979, 17.076], [9.251, 8.493, 16.598], [0.428, 3.95, 20.25], [9.168, 7.388, 21.04], [9.159, 9.959, 21.72], [0.677, 10.72, 18.597], [7.597, 9.983, 14.63], [2.335, 6.439, 15.983], [6.628, 2.283, 14.518], [8.074, 6.665, 12.642], [2.387, 2.374, 14.877], [5.945, 4.799, 13.886], [4.54, 7.231, 12.773], [9.322, 5.634, 17.54], [9.681, 4.924, 14.766], [7.662, 0.229, 18.733], [1.156, 8.46, 11.529], [9.33, 1.577, 15.793], [0.167, 8.851, 19.036], [0.405, 3.427, 16.327]]}, "run_times": ["melt and quench of 2 cells with the learned potential PET-MAD, 64 runs (158 atoms): 2,006 to 5,754 s each on 4 vCPUs (AMD EPYC, Intel Xeon).", "r²SCAN relaxation, 123 runs (158 atoms): 98 to 1,261 s each on 16 vCPUs (AMD EPYC, Intel Xeon).", "HSE06 single point, 4 runs (158 atoms): 378 to 661 s each on 16 vCPUs (AMD EPYC, Intel Xeon)."]}